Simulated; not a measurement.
{"formula": "C22H18N4O6", "space_group": "P-1", "property": "electric field gradients and quadrupole couplings", "method": {"name": "r²SCAN+rVV10", "program": "dft", "known_error": "In our tests on 74 crystals, 83 quadrupole couplings of various elements lay typically 10% from the measured ones, and within 25% four times in five, though small ones can be far off."}, "notes": ["The gradients are for atoms at rest. Vzz is the tensor's principal value of largest size. A coupling is the size of eQVzz/h, for the isotope's tabulated quadrupole moment Q (Stone, IAEA, INDC(NDS)-0833, 2021). A site's number counts its element's sites in the structure's order.", "Our tests had no ²H, and no ¹⁴N in a molecule. Where water or a CH₃, NH₃ or NH₄ group turns, a measured coupling is an average, and can be far smaller.", "The remaining notes are on the crystal's structure and ground state.", "In a crystal of molecules, the gap in r²SCAN+rVV10 was typically 35 to 45% narrower than by G₀W₀ in our tests."], "caution": "Some of these results are doubtful; see the notes after them.", "structure": {"cell": {"a": 4.824, "b": 9.736, "c": 10.139, "alpha": 99.48, "beta": 102.98, "gamma": 89.82}, "sites": [["C", "2i", 0.0192, 0.4125, 0.265], ["C", "2i", 0.0454, 0.8628, 0.7057], ["C", "2i", 0.0618, 0.0052, 0.6952], ["C", "2i", 0.0782, 0.8982, 0.2315], ["C", "2i", 0.1196, 0.1761, 0.2056], ["C", "2i", 0.1467, 0.6191, 0.6479], ["C", "2i", 0.1833, 0.7563, 0.632], ["C", "2i", 0.2449, 0.9389, 0.1464], ["C", "2i", 0.2646, 0.0763, 0.1325], ["C", "2i", 0.362, 0.7924, 0.5444], ["C", "2i", 0.4787, 0.4301, 0.948], ["H", "2i", 0.0556, 0.5174, 0.2493], ["H", "2i", 0.0598, 0.7892, 0.2389], ["H", "2i", 0.1869, 0.0403, 0.6302], ["H", "2i", 0.2536, 0.5365, 0.5959], ["H", "2i", 0.2576, 0.339, 0.1237], ["H", "2i", 0.3593, 0.8604, 0.0928], ["H", "2i", 0.3879, 0.1107, 0.0662], ["H", "2i", 0.4445, 0.3231, 0.7112], ["H", "2i", 0.4465, 0.8986, 0.5577], ["O", "2i", 0.3831, 0.3259, 0.983], ["O", "2i", 0.4088, 0.2525, 0.6214], ["O", "2i", 0.4554, 0.5653, 0.1645], ["N", "2i", 0.1426, 0.3134, 0.1942], ["N", "2i", 0.4168, 0.6985, 0.4495]], "relaxed_in": "r²SCAN+rVV10", "starting_structure": "a measured one from the Crystallography Open Database"}, "values": {"sites": {"C1": {"Vzz_1e21_V_per_m2": 3.58, "asymmetry": 0.95}, "C2": {"Vzz_1e21_V_per_m2": 2.37, "asymmetry": 0.31}, "C3": {"Vzz_1e21_V_per_m2": 3.01, "asymmetry": 0.32}, "C4": {"Vzz_1e21_V_per_m2": 3.47, "asymmetry": 0.1}, "C5": {"Vzz_1e21_V_per_m2": -2.78, "asymmetry": 0.44}, "C6": {"Vzz_1e21_V_per_m2": 2.61, "asymmetry": 0.24}, "C7": {"Vzz_1e21_V_per_m2": 3.65, "asymmetry": 0.23}, "C8": {"Vzz_1e21_V_per_m2": 3.66, "asymmetry": 0.09}, "C9": {"Vzz_1e21_V_per_m2": 2.53, "asymmetry": 0.46}, "C10": {"Vzz_1e21_V_per_m2": 1.86, "asymmetry": 0.33}, "C11": {"Vzz_1e21_V_per_m2": 3.77, "asymmetry": 0.25}, "H1": {"Vzz_1e21_V_per_m2": 2.82, "asymmetry": 0.06, "isotope": "2H", "quadrupole_coupling_size_MHz": 0.195, "highest_NQR_line_MHz": 0.149}, "H2": {"Vzz_1e21_V_per_m2": 2.91, "asymmetry": 0.05, "isotope": "2H", "quadrupole_coupling_size_MHz": 0.201, "highest_NQR_line_MHz": 0.154}, "H3": {"Vzz_1e21_V_per_m2": 2.84, "asymmetry": 0.07, "isotope": "2H", "quadrupole_coupling_size_MHz": 0.196, "highest_NQR_line_MHz": 0.151}, "H4": {"Vzz_1e21_V_per_m2": 2.84, "asymmetry": 0.06, "isotope": "2H", "quadrupole_coupling_size_MHz": 0.196, "highest_NQR_line_MHz": 0.15}, "H5": {"Vzz_1e21_V_per_m2": 1.93, "asymmetry": 0.2, "isotope": "2H", "quadrupole_coupling_size_MHz": 0.133, "highest_NQR_line_MHz": 0.107}, "H6": {"Vzz_1e21_V_per_m2": 2.7, "asymmetry": 0.06, "isotope": "2H", "quadrupole_coupling_size_MHz": 0.187, "highest_NQR_line_MHz": 0.143}, "H7": {"Vzz_1e21_V_per_m2": 2.84, "asymmetry": 0.07, "isotope": "2H", "quadrupole_coupling_size_MHz": 0.196, "highest_NQR_line_MHz": 0.151}, "H8": {"Vzz_1e21_V_per_m2": 1.86, "asymmetry": 0.29, "isotope": "2H", "quadrupole_coupling_size_MHz": 0.128, "highest_NQR_line_MHz": 0.105}, "H9": {"Vzz_1e21_V_per_m2": 2.75, "asymmetry": 0.08, "isotope": "2H", "quadrupole_coupling_size_MHz": 0.19, "highest_NQR_line_MHz": 0.146}, "O1": {"Vzz_1e21_V_per_m2": -13.0, "asymmetry": 0.38, "isotope": "17O", "quadrupole_coupling_size_MHz": 8.04, "highest_NQR_line_MHz": 2.35}, "O2": {"Vzz_1e21_V_per_m2": 19.6, "asymmetry": 0.43, "isotope": "17O", "quadrupole_coupling_size_MHz": 12.1, "highest_NQR_line_MHz": 3.52}, "O3": {"Vzz_1e21_V_per_m2": -12.2, "asymmetry": 0.56, "isotope": "17O", "quadrupole_coupling_size_MHz": 7.57, "highest_NQR_line_MHz": 2.16}, "N1": {"Vzz_1e21_V_per_m2": 2.7, "asymmetry": 0.14, "Vzz_axis": "at 86° to the line to its nearest atom, an H", "isotope": "14N", "quadrupole_coupling_size_MHz": 1.34, "highest_NQR_line_MHz": 1.05}, "N2": {"Vzz_1e21_V_per_m2": -12.3, "asymmetry": 0.24, "Vzz_axis": "at 36° to its shortest bond (to C)", "isotope": "14N", "quadrupole_coupling_size_MHz": 6.09, "highest_NQR_line_MHz": 4.93}}}, "ground_state": {"method": "r²SCAN+rVV10", "program": "dft", "energy_above_hull_meV_per_atom": 272, "magnetic_order": "none"}, "notes_on_the_results": {"notes": ["By Löwdin's projections, N1's p orbital along the axis of Vzz holds 1.18 electrons, and the two across it 1.37 each on average; N2's p orbital along the axis of Vzz holds 1.55 electrons, and the two across it 1.02 each on average. These counts move charge from anions to cations, so they compare only between sites with like neighbours, and to about 0.03 electron. In our tests such counts followed large changes of a gradient, but not always those of about 10%.", "Where the asymmetry is near 1, Vzz's sign and axis say little.", "The remaining notes are on the crystal's structure and ground state.", "Its volume ends 6% smaller than in the measured structure from which it began. The calculation leaves out thermal and zero-point expansion."]}, "run_times": {"this_property": ["r²SCAN+rVV10 single point with electric field gradients (50 atoms, 90 k-points): 21 s on 16 vCPUs (AMD EPYC).", "r²SCAN+rVV10 single point (50 atoms, 90 k-points): 31 s on 16 vCPUs (AMD EPYC).", "Together these used 14 vCPU-minutes."]}}